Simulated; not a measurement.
{"material": "amorphous SiO₂/largely crystalline HfO₂ with an oxide layer of 50% La and 50% Lu, at 10.9×10¹⁴ cations/cm²", "family": "thinner and thicker dipole layers between amorphous silica and largely crystalline hafnia", "design": {"dopant": "La", "codopant": "Lu", "share": 50, "cations": 12}, "added_cations_1e14_per_cm2": {"La": 5.44, "Lu": 5.44}, "method": "Learned potentials made this structure. NEP89 quenched the two films, and PET-MAD relaxed them, and then, with every mass set to 25 u, melted the middle of the stack at 5000 K, held it at 3200 K for 4.5 ps, cooled it to 1400 K in 9 ps and then to 100 K, and relaxed it. r²SCAN at 500 eV (PAW, Γ point, dipole correction) then relaxed it for up to 12 steps, towards 0.12 eV/Å. Atoms tagged 0 stayed where the potentials put them, and those tagged 2 moved as one body. The undoped stacks' and crystalline oxides' values were calculated beforehand in the DFT code, with the same PAW files. A threshold shift is the vacuum step of a blank, which is the same stack with a layer of HfO₂, less this stack's. The blank's layer has as many cations as this one. What HSE06 adds to the blank is taken from a blank with eight. No cell was tested for whether bonds still join the silica to the hafnia.", "check_against_measurements": "At this dose the method failed its check. With La, Al and Y, mean shifts from the blank were 0.37 V off, where predicting no shift gives 0.29, though the three came out in the measured order. From the stack with no layer, which wasn't the check's zero, they were 0.20 V off. The measured values were interpolated or scaled from other doses, and the other elements and quantities are unchecked at this one. Measured with La alone, in other stacks: −55 mV for each 10¹⁴/cm² (Suarez-Segovia et al., IEEE Electron Device Letters), and −0.35 V from a cap of unknown dose (Sato et al., VLSI Symposium 2008). No measured shift was compared for Lu.", "limits": "There is no silicon channel, gate metal or fixed charge, and the layer was put at the interface by hand. The potentials have no explicit long-range electrostatics. PET-MAD's energies favour large dipoles more than r²SCAN's do, so it probably exaggerates differences between layers. The slab's free faces can set its gap. The melt's height is fixed by an assumed volume for each oxide, which the added thickness mostly repeats.", "note": "This is one small glass. Its step scatters from glass to glass by 0.6 to 1.2 V, depending on the layer, so only the mean of many is a prediction. A state's shares are as the DFT code divides it among the atoms, and another division would give other shares.", "zero_of_the_shifts": "The blank only adds HfO₂ to HfO₂, which should shift nothing, yet its vacuum step lies 0.41 ± 0.05 V from that of the stack with no layer, for an unknown cause. So the zero of these shifts is unsure by about that much, and those from the blank were mostly more negative than the measured ones.", "threshold_shift_of_all_cells_V": {"mean": -0.626, "standard_error": 0.07, "cells": 127, "mean_from_the_stack_with_no_layer": -0.213}, "r2SCAN": {"vacuum_step_hafnia_less_silica_eV": -0.45, "slab_gap_eV": 3.773, "highest_filled_state_shares": {"Si": 0.0, "O": 0.95, "Hf": 0.05, "Lu": 0.0, "La": 0.0}, "lowest_empty_state_shares": {"Si": 0.03, "O": 0.39, "Hf": 0.09, "Lu": 0.12, "La": 0.38}, "threshold_shift_V": -1.237, "largest_force_left_eV_per_angstrom": 0.067, "dopants": {"La": {"effective_coordination_number": 5.06, "oxygen_bond_angstrom": 2.406, "share_of_its_oxygens_on_Si": 0.63, "share_of_its_oxygens_on_Hf": 0.4}, "Lu": {"effective_coordination_number": 5.54, "oxygen_bond_angstrom": 2.215, "share_of_its_oxygens_on_Si": 0.54, "share_of_its_oxygens_on_Hf": 0.54}}, "Si_O_Si_bridges": 36, "oxygens_on_one_Si": 24, "O_O_bonds": 0}, "structure_from_the_learned_potentials": {"cell_angstrom": [10.5, 10.5, 31.0], "elements": "Si O Si O O O O O O Si O O O O Si Si O Si O Si O O O O Si O Si Si O O Si O O Si Si Si O O O Si O Si O O O Si Si Si Si O O O O O O O O O O O Si Si O O Si O O Si O O O O Hf O O O O O O O O O O O Hf Hf Hf O Hf O O O O O Hf Hf O O Hf O Hf O O O Hf O O O O Hf Hf O O Hf O O O O Hf Hf O O Hf Hf O O Hf O O Hf O O O Hf Hf O O O Hf O Hf O Hf O Lu La O O Lu Lu O O La O La Lu La O La O O O O O O O Lu O La Lu O O O O", "tags": "111010101100101011100001100001100000100110101101111001101110001000011100111121222112111212221112212122221211222122212111211211122111122112212222111111111111111111111111111111", "positions_angstrom": [[6.71, 9.37, 13.964], [9.968, 1.131, 10.277], [2.616, 8.587, 11.929], [9.895, 1.526, 6.354], [9.715, 3.77, 16.925], [2.95, 8.216, 5.632], [3.53, 8.137, 13.156], [3.954, 6.67, 9.056], [0.115, 0.939, 13.025], [1.527, 1.099, 12.178], [7.539, 0.433, 5.585], [5.524, 9.154, 5.556], [2.328, 1.812, 13.366], [8.316, 4.594, 7.997], [6.815, 9.184, 11.061], [4.426, 3.384, 8.879], [7.449, 2.474, 16.192], [6.275, 4.014, 10.171], [9.1, 3.206, 14.313], [0.412, 2.685, 6.896], [1.203, 8.597, 7.543], [1.874, 0.763, 8.521], [1.94, 2.366, 6.48], [7.972, 8.196, 11.455], [4.869, 5.261, 17.032], [10.326, 4.081, 6.332], [7.068, 9.426, 6.027], [8.041, 10.284, 8.626], [0.317, 2.795, 8.525], [5.648, 8.517, 10.164], [4.525, 0.682, 15.428], [9.375, 7.399, 7.577], [2.1, 6.208, 7.126], [9.219, 7.242, 5.96], [4.06, 9.236, 6.286], [2.875, 1.327, 7.331], [3.882, 5.116, 15.665], [3.12, 4.274, 8.551], [8.546, 5.795, 5.634], [10.1, 4.321, 13.557], [6.454, 10.045, 12.437], [1.636, 7.568, 6.353], [9.982, 3.616, 12.099], [5.764, 4.244, 8.526], [7.475, 2.955, 10.521], [8.968, 2.789, 15.865], [8.265, 1.59, 6.462], [4.288, 8.232, 9.325], [0.528, 6.938, 10.713], [4.799, 3.252, 10.48], [7.504, 10.354, 10.144], [0.289, 7.352, 5.427], [3.415, 0.221, 6.287], [9.71, 6.168, 11.131], [3.146, 8.67, 10.39], [9.588, 9.929, 8.29], [6.712, 5.316, 11.005], [2.096, 2.336, 15.975], [1.766, 1.927, 10.804], [7.849, 1.303, 8.041], [10.303, 8.498, 8.34], [2.657, 5.803, 8.6], [1.424, 5.956, 9.706], [7.112, 9.356, 7.659], [8.732, 4.411, 6.453], [4.313, 8.902, 7.837], [8.168, 8.371, 5.425], [0.822, 1.529, 9.523], [1.375, 7.479, 11.991], [0.117, 8.246, 9.876], [4.19, 2.051, 7.977], [7.878, 3.098, 5.96], [6.355, 2.102, 17.86], [5.832, 0.69, 19.627], [0.632, 5.83, 21.92], [2.116, 7.265, 16.621], [0.796, 4.198, 25.574], [4.085, 2.917, 21.145], [4.297, 4.198, 25.574], [0.797, 9.447, 25.574], [9.549, 1.788, 23.565], [4.38, 0.424, 21.886], [5.458, 3.827, 17.366], [7.797, 9.446, 25.574], [7.784, 10.167, 19.894], [7.817, 4.612, 20.287], [5.795, 6.923, 21.266], [4.298, 9.446, 25.574], [4.461, 9.651, 20.15], [6.048, 9.764, 23.754], [6.046, 1.79, 23.565], [9.548, 9.763, 23.754], [7.619, 0.711, 21.769], [7.755, 3.307, 21.871], [2.623, 7.395, 18.627], [2.547, 8.296, 25.145], [4.294, 7.006, 25.512], [9.432, 3.483, 19.869], [9.548, 3.047, 25.147], [0.4, 9.55, 15.296], [4.298, 5.631, 24.044], [7.8, 4.197, 25.575], [7.8, 7.005, 25.515], [4.299, 1.756, 25.521], [9.708, 6.995, 21.226], [2.547, 4.515, 23.756], [7.777, 8.941, 18.255], [1.061, 4.514, 14.278], [9.548, 4.511, 23.752], [6.048, 3.046, 25.148], [9.548, 8.295, 25.145], [6.303, 8.852, 20.706], [0.798, 7.005, 25.518], [4.299, 0.384, 24.049], [2.542, 7.042, 23.56], [4.486, 5.623, 21.963], [0.798, 1.756, 25.52], [6.588, 3.093, 19.653], [1.123, 0.836, 14.909], [0.595, 9.913, 20.162], [2.549, 1.794, 23.566], [9.211, 7.592, 16.418], [9.598, 2.309, 21.557], [2.548, 3.048, 25.149], [0.854, 0.415, 21.94], [9.046, 6.18, 19.528], [2.574, 1.67, 21.505], [6.049, 4.514, 23.756], [6.048, 7.039, 23.562], [6.017, 2.042, 21.391], [7.846, 6.078, 21.84], [1.051, 2.994, 21.513], [8.07, 0.947, 18.166], [7.799, 0.381, 24.047], [0.797, 5.633, 24.044], [5.453, 9.888, 14.948], [1.695, 2.599, 18.577], [7.798, 1.755, 25.516], [0.799, 0.384, 24.048], [3.017, 10.462, 15.524], [7.8, 5.63, 24.045], [9.551, 7.039, 23.562], [6.048, 8.296, 25.144], [2.549, 9.767, 23.757], [7.747, 6.939, 17.879], [0.334, 7.298, 14.979], [9.907, 1.405, 16.02], [3.837, 5.752, 18.19], [7.745, 6.46, 12.451], [9.029, 9.802, 16.56], [3.648, 9.226, 18.28], [5.906, 6.484, 16.698], [1.592, 4.507, 17.224], [9.313, 8.928, 20.729], [4.198, 7.741, 15.285], [2.634, 0.765, 17.801], [2.519, 4.946, 20.963], [1.205, 8.067, 19.998], [9.39, 4.261, 9.857], [8.051, 9.955, 14.604], [6.52, 7.763, 13.864], [2.018, 10.068, 12.118], [6.427, 6.0, 19.614], [2.607, 0.284, 19.989], [9.594, 0.892, 20.136], [0.57, 10.474, 18.16], [3.185, 3.39, 14.481], [4.744, 1.987, 14.562], [8.537, 1.52, 12.09], [10.095, 2.048, 18.374], [9.32, 5.751, 13.752], [1.496, 5.715, 19.052], [4.808, 1.026, 17.025], [4.0, 7.686, 20.373]]}, "structure_after_r2SCAN": {"cell_angstrom": [10.5, 10.5, 31.0], "elements": "Si O Si O O O O O O Si O O O O Si Si O Si O Si O O O O Si O Si Si O O Si O O Si Si Si O O O Si O Si O O O Si Si Si Si O O O O O O O O O O O Si Si O O Si O O Si O O O O Hf O O O O O O O O O O O Hf Hf Hf O Hf O O O O O Hf Hf O O Hf O Hf O O O Hf O O O O Hf Hf O O Hf O O O O Hf Hf O O Hf Hf O O Hf O O Hf O O O Hf Hf O O O Hf O Hf O Hf O Lu La O O Lu Lu O O La O La Lu La O La O O O O O O O Lu O La Lu O O O O", "tags": "111010101100101011100001100001100000100110101101111001101110001000011100111121222112111212221112212122221211222122212111211211122111122112212222111111111111111111111111111111", "positions_angstrom": [[6.755, 9.256, 13.915], [9.963, 1.097, 10.239], [2.66, 8.509, 11.961], [9.895, 1.526, 6.354], [9.818, 3.62, 16.85], [2.95, 8.216, 5.632], [3.533, 7.994, 13.193], [3.954, 6.67, 9.056], [0.126, 0.838, 12.945], [1.542, 1.014, 12.119], [7.539, 0.433, 5.585], [5.524, 9.154, 5.556], [2.334, 1.74, 13.295], [8.316, 4.594, 7.997], [6.842, 9.125, 11.027], [4.426, 3.384, 8.879], [7.52, 2.417, 16.161], [6.291, 3.977, 10.158], [9.162, 3.085, 14.242], [0.412, 2.685, 6.896], [1.203, 8.597, 7.543], [1.874, 0.763, 8.521], [1.94, 2.366, 6.48], [8.007, 8.139, 11.391], [4.986, 5.024, 16.898], [10.326, 4.081, 6.332], [7.068, 9.426, 6.027], [8.041, 10.284, 8.626], [0.317, 2.795, 8.525], [5.684, 8.475, 10.118], [4.557, 0.505, 15.335], [9.375, 7.399, 7.577], [2.1, 6.208, 7.126], [9.219, 7.242, 5.96], [4.06, 9.236, 6.286], [2.875, 1.327, 7.331], [4.004, 4.966, 15.523], [3.12, 4.274, 8.551], [8.546, 5.795, 5.634], [10.168, 4.204, 13.508], [6.461, 9.949, 12.41], [1.636, 7.568, 6.353], [10.058, 3.528, 12.04], [5.764, 4.244, 8.526], [7.483, 2.917, 10.503], [9.043, 2.66, 15.797], [8.265, 1.59, 6.462], [4.302, 8.222, 9.321], [0.537, 6.922, 10.698], [4.809, 3.23, 10.473], [7.509, 10.332, 10.142], [0.289, 7.352, 5.427], [3.415, 0.221, 6.287], [9.728, 6.142, 11.122], [3.188, 8.642, 10.421], [9.588, 9.929, 8.29], [6.726, 5.272, 11.005], [2.198, 2.179, 15.88], [1.781, 1.87, 10.771], [7.849, 1.303, 8.041], [10.303, 8.498, 8.34], [2.657, 5.803, 8.6], [1.418, 5.941, 9.69], [7.112, 9.356, 7.659], [8.732, 4.411, 6.453], [4.313, 8.902, 7.837], [8.168, 8.371, 5.425], [0.811, 1.514, 9.505], [1.389, 7.431, 11.98], [0.123, 8.237, 9.875], [4.19, 2.051, 7.977], [7.878, 3.098, 5.96], [6.416, 1.868, 17.766], [5.932, 0.448, 19.492], [0.726, 5.523, 21.769], [2.179, 7.053, 16.519], [0.902, 3.892, 25.421], [4.18, 2.603, 21.026], [4.404, 3.892, 25.421], [0.903, 9.141, 25.421], [9.655, 1.483, 23.412], [4.462, 0.109, 21.732], [5.371, 3.534, 17.283], [7.904, 9.14, 25.42], [7.869, 9.902, 19.751], [7.916, 4.372, 20.164], [5.906, 6.667, 21.125], [4.405, 9.141, 25.421], [4.569, 9.396, 19.992], [6.154, 9.458, 23.601], [6.152, 1.485, 23.412], [9.655, 9.458, 23.6], [7.72, 0.45, 21.619], [7.83, 3.056, 21.747], [2.707, 7.175, 18.54], [2.653, 7.99, 24.992], [4.4, 6.701, 25.359], [9.53, 3.242, 19.763], [9.655, 2.741, 24.994], [0.448, 9.41, 15.14], [4.404, 5.326, 23.891], [7.906, 3.891, 25.422], [7.906, 6.699, 25.362], [4.405, 1.451, 25.368], [9.852, 6.743, 21.066], [2.654, 4.21, 23.603], [7.854, 8.684, 18.114], [1.127, 4.398, 14.225], [9.655, 4.205, 23.599], [6.154, 2.74, 24.994], [9.655, 7.99, 24.992], [6.397, 8.596, 20.557], [0.904, 6.699, 25.365], [4.405, 0.079, 23.896], [2.648, 6.736, 23.407], [4.611, 5.341, 21.799], [0.905, 1.45, 25.367], [6.677, 2.859, 19.522], [1.173, 0.694, 14.814], [0.658, 9.652, 20.012], [2.656, 1.488, 23.413], [9.341, 7.412, 16.291], [9.663, 2.052, 21.434], [2.654, 2.742, 24.996], [0.982, 0.066, 21.791], [9.17, 5.918, 19.386], [2.662, 1.353, 21.363], [6.155, 4.208, 23.603], [6.155, 6.734, 23.409], [6.113, 1.784, 21.263], [7.954, 5.818, 21.693], [1.14, 2.67, 21.405], [8.152, 0.704, 18.017], [7.905, 0.076, 23.894], [0.904, 5.328, 23.891], [5.491, 9.713, 14.894], [1.772, 2.355, 18.498], [7.904, 1.449, 25.363], [0.906, 0.078, 23.894], [3.055, 10.3, 15.419], [7.906, 5.325, 23.892], [9.657, 6.733, 23.409], [6.154, 7.991, 24.991], [2.655, 9.462, 23.604], [7.914, 6.68, 17.733], [0.478, 7.156, 14.839], [9.968, 1.268, 15.92], [3.977, 5.653, 18.007], [7.81, 6.394, 12.425], [9.13, 9.616, 16.478], [3.764, 8.961, 18.097], [6.113, 6.152, 16.54], [1.692, 4.305, 17.101], [9.381, 8.675, 20.582], [4.293, 7.574, 15.337], [2.698, 0.551, 17.679], [2.63, 4.627, 20.844], [1.223, 7.78, 19.9], [9.394, 4.24, 9.859], [8.083, 9.873, 14.542], [6.597, 7.649, 13.814], [2.071, 9.994, 12.161], [6.536, 5.754, 19.471], [2.687, -0.009, 19.82], [9.688, 0.643, 20.008], [0.627, 10.232, 17.996], [3.29, 3.245, 14.38], [4.798, 1.791, 14.444], [8.556, 1.447, 12.077], [10.182, 1.834, 18.268], [9.383, 5.625, 13.704], [1.642, 5.463, 18.942], [4.857, 0.817, 16.923], [4.076, 7.451, 20.247]]}, "run_times": ["melt and quench of 2 cells with the learned potential PET-MAD, 64 runs (174 atoms): 2,757 to 5,370 s each on 4 vCPUs (AMD EPYC, Intel Xeon).", "r²SCAN relaxation, 128 runs (174 atoms): 119 to 1,285 s each on 16 vCPUs (AMD EPYC, Intel Xeon).", "HSE06 single point, 3 runs (174 atoms): 583 to 1,109 s each on 16 vCPUs (AMD EPYC, Intel Xeon)."]}